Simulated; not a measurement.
{"formula": "Mg3Ni4As4", "space_group": "Immm", "property": "Bader charges", "method": {"name": "r²SCAN, with Bader's analysis of the density", "program": "our DFT code", "known_error": "In our tests on over 100 crystals, our DFT code's and VASP's mean charges of an element differed by 0.01 e in the median, and by about 0.3 e at most, in perchlorates, where our DFT code's match a calculation with all the electrons."}, "notes": ["Sites are numbered by element in the order of the structure's list, and are given only where an element's atoms differ by 0.05 e or more.", "A Bader charge is not an oxidation state: in a salt it's usually smaller, and in an alloy it also counts how the atoms share the space.", "Our own script averages the atoms' charges, and gives any maximum of the density on a bond between two like atoms of a non-metal or metalloid to those atoms.", "Electrons between the atoms, as in an electride, count as an atom's unless the density has a maximum there."], "structure": {"cell": {"a": 3.901, "b": 6.568, "c": 12.728}, "sites": [["Mg", "2a", 0, 0, 0], ["Mg", "4j", 0.5, 0, 0.3752], ["Ni", "8l", 0, 0.3023, 0.3222], ["As", "4h", 0, 0.2031, 0.5], ["As", "4i", 0, 0, 0.2218]], "relaxed_in": "r²SCAN", "starting_structure": "a calculated one from the Alexandria database"}, "values": {"mean_charges_e": {"Mg": 1.66, "Ni": -0.16, "As": -1.08}, "charges_of_unlike_sites_e": {"As1": -1.34, "As2": -0.82}, "mean_basin_volumes_Å3": {"Mg": 5.8, "Ni": 13.5, "As": 23.0}}, "ground_state": {"method": "r²SCAN", "program": "our DFT code", "energy_above_hull_meV_per_atom": 62, "magnetic_order": "none"}, "run_times": {"this_property": ["Our DFT code, r²SCAN single point with Bader charges (11 atoms, 540 k-points): 50 s on 4 vCPUs (Intel Xeon)."]}}